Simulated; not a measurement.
{"formula": "Cu3NbSe4", "space_group": "P-43m", "property": "the band gap in LAK, TASK, mTASK or HLE17, semilocal stand-ins for a hybrid", "method": {"name": "a meta-GGA made for gaps, starting from the crystal as relaxed in r²SCAN", "program": "VASP 6.6.1", "settings": {"functional": "LAK"}, "run_in": "LAK", "in_general": "Each meta-GGA is self-consistent on the ground state's structure and magnetic order, without spin–orbit coupling. Against measured gaps, our mean signed errors for s–p semiconductors and for insulators over 4.5 eV were: TASK +0.1 and −0.5 eV, mTASK +0.4 and +0.5, LAK −0.2 and −2.4, HLE17 −0.3 and −1.7, and r²SCAN −0.6 and −2.5. All were low for oxides with empty d shells, and TASK averaged −0.7 in oxides and fluorides. VASP gives the levels, and our own scripts find the band edges. Any check in GPAW calls Libxc through a wrapper of our own for LAK and HLE17, and makes some of its PAW files afresh."}, "structure": {"cell": {"a": 5.663}, "sites": [["Cu", "3c", 0, 0.5, 0.5], ["Nb", "1b", 0.5, 0.5, 0.5], ["Se", "4e", 0.2505, 0.2505, 0.2505]], "relaxed_in": "r²SCAN", "starting_structure": "a calculated one from the Materials Project"}, "values": {"band_gap_in_LAK_in_eV": 1.61, "excess_of_the_least_direct_gap_over_the_band_gap_in_LAK_in_eV": 0.43}, "notes_on_the_results": {"notes": ["Band gap in LAK, by VASP, on the structure that r²SCAN gave: 1.61 eV, indirect, from R to X. The least direct gap is 2.04 eV, at X.", "Band gap in r²SCAN itself, by our DFT code in the ground state: 1.54 eV, indirect, from R to X."]}, "run_times": {"this_calculation": ["VASP, LAK ground state and band-edge search (8 atoms, 54 k-points): 2.8 min on 16 vCPUs (Intel Xeon)."]}}